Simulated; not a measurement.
{"property": "hyperfine couplings of a paramagnetic defect, as ESR and ENDOR would see them", "host": "zinc-blende GaP", "formula": "GaP", "defect": "Cr on a site of Ga", "symbol": "Cr_Ga", "charge": 1, "spin_S": "1", "method": "Every coupling is calculated by DFT, and not measured, in the plane-wave PAW program VASP 6.6.1 (a patched build), with the tensors as in Szász, Hornos, Marsman and Gali (Phys. Rev. B 88, 075202). Each is under its method's name: the screened hybrid HSE06; DD-PBE0, an unscreened hybrid with a share of 1/ε∞ = 0.107 of exact exchange (with ε∞ from r²SCAN in our DFT code); the meta-GGA r²SCAN; or the GGA PBEsol. With less exact exchange a trapped carrier tends to spread further. The cell has 216 sites, on r²SCAN's lattice from our DFT code, with one mean-value k-point, a cutoff of 400 eV and the PAW files Cr_pv, Ga_GW and P_GW. The starting structure and the spin came from an earlier search over sites, shapes and spins, in r²SCAN and HSE06 in our DFT code. HSE06 relaxed it at that spin, aiming at forces under 0.05 eV/Å. Each method was then made self-consistent at that one structure and spin, from HSE06's orbitals. To show the one k-point's error, which is probably smaller in the hybrids, PBEsol was also run on a 2×2×2 Monkhorst–Pack mesh. The contact term includes VASP's perturbative term for the core's polarisation at Cr, which VASP finds with a GGA's potential in every method. It leaves out the frozen core's polarisation at Ga and P. No quadrupole coupling is given for Ga, as the field gradient there depends too much on the PAW file or on spin–orbit coupling. No zero-field splitting is given, since this method can't give one for spins on heavier atoms or on separate anions. The calculation is scalar-relativistic, with no spin–orbit coupling, and so has no g shift and no orbital term. It has no vibrations either. Nuclear spins, moments and abundances are from EasySpin's table, after Stone (IAEA INDC(NDS)-0658 and 0650).", "lab_check": "For transition-metal guests' own nuclei, the method missed its check against 28 measured couplings: HSE06's median error in a coupling's size was 39%, with 8 within 30%. DD-PBE0's was 39%, r²SCAN's 51% and PBEsol's 48%. Even the 16 d³ and d⁵ ions of V to Fe, which have little orbital moment, were all too small in size in HSE06, by 30 to 57%. The 5 d⁷ and d⁸ ions of Co, Ni and Cu, whose orbital term is left out, were all too large, by 15 to 216%. For nuclei other than transition-metal guests' own, the method passed its check against 73 measured couplings of 45 centres: HSE06's median error in a coupling's size was 7%, with 65 within 30%. DD-PBE0's was 7%, r²SCAN's 10% and PBEsol's 19%. HSE06's median error in 16 measured quadrupole couplings' sizes was 8%, and 58 of 71 centres had the point group of their source's model. Signs weren't checked, and many of the measured values were read from abstracts or from others' tables. Another 8 measured centres have no finished calculation.", "known_error": "In tests in HSE06 on a few centres, the largest coupling of the atom with the most spin changed by up to 7% in a cell twice as large (5 centres, in SiC, AlN, Si₃N₄ and HfO₂), by up to 3% with a higher cutoff and finer grids (9 centres), and by under 1% when relaxed further (10). In the first two of those tests, weaker couplings changed by up to 11% and 6%. All of those were at the Γ point. For five more centres in smaller cells of InGaZnO₄, In₂O₃ and ZnO, three of them at a mean-value point, the higher cutoff and finer grids changed none by over 4%. In narrower gaps the spin reaches further, and the errors are larger: for Se⁺ in Si, in PBEsol, 512 sites on a mesh changed the nearest Si's coupling by about 20%, and a weaker one by over a factor of two. Each PAW file was tested on a few small radicals or free ions, against all-electron X2C in PySCF in the same functional, with the coupling's operator by our own code. Each isotope below has VASP's error in a for the worst test with s-like spin, and for the worst with pure p or d spin, whose a comes from polarisation alone, where there was such a test. Those errors are percentages of the all-electron HSE06 value, and a positive one lies on the side away from zero. With p or d spin, much of r²SCAN's and PBEsol's difference from HSE06 in a is this error in the core's treatment, so b and the atoms' spins compare the functionals more fairly. The field gradients weren't tested in that way. Quadrupole couplings of B, Zn, Ga, Ge and In may be somewhat off. Searching 47 defects again, with three times the random moves, found a state that was over 0.1 eV lower at 5 of their 154 stable charges (3%), all in oxides.", "definitions": "Couplings are for H = S·A·I, with the state's whole spin S, and include the sign of the isotope's magnetic moment. The isotropic part a is the contact term. The axial part b is half of the dipolar principal value of largest size, so an axial tensor has a + 2b along its axis and a − b across it. At g = 2, 28.0 MHz splits a line by 1 mT. Vzz is the electric field gradient's principal value of largest size, and η is |Vxx − Vyy|/|Vzz|. In the methods other than HSE06, b and Vzz are from the principal values whose axes lie nearest to HSE06's. An atom's spin is the net spin, in electrons, of all the space that is nearer to it than to any other atom, so a vacancy's is shared among its neighbours. The parts by angular momentum are those within its PAW sphere, which misses much of a diffuse orbital and can take in some of a neighbour's. Places are in Å from the defect's middle. They and the axes are in the Cartesian frame of the primitive cell below. A small v is a vacancy.", "notes": ["In r²SCAN the spin has clearly less symmetry than the point group given, so the values there are means over unlike nuclei or directions.", "In HSE06 the opposed spins add to -0.88, with up to -0.18 on one atom. If that is a further unpaired electron, and not just polarisation, one determinant isn't a pure spin state, and these couplings lack the projection on to one, which can change them by a third or more.", "Spin lies in the d shell of Cr. Except in high-spin d⁵ and octahedral d³, the missing orbital term can change its couplings by up to a factor of three, or even their sign."], "structure_in_HSE06": {"in_words": "One Cr lies on a 4-fold site of Ga, with 4 P at 2.33 Å.", "atoms_as_element_x_y_z_spin": ["Cr 0.00 0.00 0.00 2.98", "P 1.34 1.36 1.34 -0.18", "P -1.34 1.34 -1.35 -0.18", "P -1.36 -1.34 1.34 -0.18", "P 1.34 -1.34 -1.36 -0.18"]}, "spin_on_all_atoms_by_element": {"HSE06": {"Cr": 2.98, "Ga": 0.02, "P": -0.99}, "DD-PBE0": {"Cr": 2.65, "Ga": 0.05, "P": -0.69}, "r²SCAN": {"Cr": 2.66, "Ga": 0.07, "P": -0.73}, "PBEsol": {"Cr": 2.39, "Ga": 0.08, "P": -0.47}, "PBEsol on the mesh": {"Cr": 2.38, "Ga": 0.08, "P": -0.47}}, "isotopes": {"⁵³Cr": {"I": "3/2", "γ/2π_MHz/T": -2.411, "Q_barn": -0.15, "natural_abundance_percent": 9.501, "tests_on_radicals": {"with pure d spin": {"all_electron_a_in_HSE06_MHz": 62.9, "VASP's_error_percent": {"HSE06": 1, "r²SCAN": 27, "PBEsol": 7}}}}, "³¹P": {"I": "1/2", "γ/2π_MHz/T": 17.251, "natural_abundance_percent": 100.0, "tests_on_radicals": {"with s-like spin": {"all_electron_a_in_HSE06_MHz": 1159, "VASP's_error_percent": {"HSE06": 2, "r²SCAN": -4, "PBEsol": 3}}, "with pure p spin": {"all_electron_a_in_HSE06_MHz": 131, "VASP's_error_percent": {"HSE06": 14, "r²SCAN": -21, "PBEsol": 31}}, "VASP's_error_in_b_in_HSE06_percent": -1}}, "⁶⁹Ga": {"I": "3/2", "γ/2π_MHz/T": 10.248, "Q_barn": 0.171, "natural_abundance_percent": 60.108, "tests_on_radicals": {"with s-like spin": {"all_electron_a_in_HSE06_MHz": 1783, "VASP's_error_percent": {"HSE06": 1, "r²SCAN": -4, "PBEsol": 1}}, "with pure p spin": {"all_electron_a_in_HSE06_MHz": -310, "VASP's_error_percent": {"HSE06": 6, "r²SCAN": 39, "PBEsol": 2}}, "VASP's_error_in_b_in_HSE06_percent": 3}}}, "about_the_shells": "No symmetry was imposed on the runs. The approximate point group has those of the crystal's operations that keep the nearby atoms within 0.07 Å (0.2 Å in a flexible network, if its bonds match), and the main spins and their couplings within 15%, in HSE06 or on a mesh if one was run. Spins and tensors are averaged over it, since the supercell and its k-point often have less symmetry than the defect. Where they split like nuclei by more than that, the group found is too low. A shell is the nuclei of one element that lie about as far from the defect's middle and whose principal values match within about 5% of the largest, by symmetry or by chance. Its values are their mean, and its place, neighbours and axis are those of one of them. Only the defect's own atoms, those with the most spin and the most strongly coupled are given, and none that lies nearly as close to the defect's image in the next cell. The values are for one frozen structure, whose spin can be gathered on fewer atoms than ESR finds. A real centre that hops or tunnels between like distortions shows their average, and one on another of the host's sites may differ.", "approximate_point_group": "Td", "shells": [{"nucleus": "⁵³Cr", "count": 1, "role": "the defect's own and the one with the most spin in HSE06", "place_Å": "0.00 0.00 0.00", "neighbours": "4 P at 2.33 Å", "spin_on_each_atom": {"HSE06": 2.979, "DD-PBE0": 2.647, "r²SCAN": 2.657, "PBEsol": 2.386, "PBEsol on the mesh": 2.384}, "spin_in_its_sphere_in_HSE06": {"s": 0.04, "p": -0.008, "d": 2.83}, "isotropic_a_MHz": {"HSE06": 12.3, "DD-PBE0": 13.4, "r²SCAN": -0.14, "PBEsol": 15.1, "PBEsol on the mesh": 15.0}, "core's_part_of_a_in_HSE06_MHz": 81.9, "axial_b_MHz": {"HSE06": 0.0, "DD-PBE0": 0.0, "r²SCAN": 0.0, "PBEsol": 0.0, "PBEsol on the mesh": 0.0}, "principal_values_in_HSE06_MHz": [12.3, 12.3, 12.3], "quadrupole_coupling_eQVzz/h_MHz": {"HSE06": 0.0, "DD-PBE0": 0.0, "r²SCAN": 0.0, "PBEsol": 0.0, "PBEsol on the mesh": 0.0}}, {"nucleus": "³¹P", "count": 4, "place_Å": "-1.36 -1.34 1.34", "from_the_nearest_atom_with_the_most_spin_Å": 2.33, "neighbours": "1 Cr at 2.33 Å and 3 Ga at 2.39 Å", "spin_on_each_atom": {"HSE06": -0.178, "DD-PBE0": -0.118, "r²SCAN": -0.12, "PBEsol": -0.071, "PBEsol on the mesh": -0.071}, "spin_in_its_sphere_in_HSE06": {"s": -0.01, "p": -0.128, "d": 0.009}, "isotropic_a_MHz": {"HSE06": -84.1, "DD-PBE0": -58.2, "r²SCAN": -72.1, "PBEsol": -49.9, "PBEsol on the mesh": -49.8}, "axial_b_MHz": {"HSE06": -26.9, "DD-PBE0": -18.1, "r²SCAN": -17.5, "PBEsol": -12.1, "PBEsol on the mesh": -12.1}, "principal_values_in_HSE06_MHz": [-138, -57.3, -57.3], "axis_of_b_in_HSE06": "-0.58 -0.58 0.58"}, {"nucleus": "⁶⁹Ga", "count": 12, "place_Å": "2.73 0.03 -2.75", "from_the_nearest_atom_with_the_most_spin_Å": 3.87, "neighbours": "4 P at 2.35 to 2.39 Å", "spin_on_each_atom": {"HSE06": 0.004, "DD-PBE0": 0.006, "r²SCAN": 0.008, "PBEsol": 0.009, "PBEsol on the mesh": 0.008}, "spin_in_its_sphere_in_HSE06": {"s": 0.004, "p": 0.004, "d": -0.004}, "isotropic_a_MHz": {"HSE06": 33.0, "DD-PBE0": 31.7, "r²SCAN": 33.5, "PBEsol": 33.7, "PBEsol on the mesh": 33.7}, "axial_b_MHz": {"HSE06": 0.39, "DD-PBE0": 0.84, "r²SCAN": 1.08, "PBEsol": 1.24, "PBEsol on the mesh": 1.23}, "principal_values_in_HSE06_MHz": [33.8, 32.8, 32.3], "axis_of_b_in_HSE06": "-0.69 -0.21 0.69"}, {"nucleus": "³¹P", "count": 12, "place_Å": "4.08 -1.36 -4.09", "from_the_nearest_atom_with_the_most_spin_Å": 5.93, "neighbours": "4 Ga at 2.36 to 2.37 Å", "spin_on_each_atom": {"HSE06": -0.014, "DD-PBE0": -0.01, "r²SCAN": -0.011, "PBEsol": -0.007, "PBEsol on the mesh": -0.007}, "spin_in_its_sphere_in_HSE06": {"p": -0.009}, "isotropic_a_MHz": {"HSE06": -2.74, "DD-PBE0": -0.67, "r²SCAN": -2.16, "PBEsol": 0.6, "PBEsol on the mesh": 0.62}, "axial_b_MHz": {"HSE06": -2.86, "DD-PBE0": -2.01, "r²SCAN": -2.05, "PBEsol": -1.36, "PBEsol on the mesh": -1.36}, "principal_values_in_HSE06_MHz": [-8.47, 0.13, 0.11], "axis_of_b_in_HSE06": "-0.66 0.36 0.66"}, {"nucleus": "⁶⁹Ga", "count": 12, "place_Å": "2.72 2.73 5.44", "from_the_nearest_atom_with_the_most_spin_Å": 6.67, "neighbours": "4 P at 2.36 Å", "spin_on_each_atom": {"HSE06": 0.001, "DD-PBE0": 0.0, "r²SCAN": 0.001, "PBEsol": 0.0, "PBEsol on the mesh": 0.0}, "spin_in_its_sphere_in_HSE06": {"p": 0.001}, "isotropic_a_MHz": {"HSE06": 2.05, "DD-PBE0": 1.46, "r²SCAN": 1.72, "PBEsol": 1.14, "PBEsol on the mesh": 1.14}, "axial_b_MHz": {"HSE06": -0.05, "DD-PBE0": -0.04, "r²SCAN": -0.05, "PBEsol": -0.04, "PBEsol on the mesh": -0.04}, "principal_values_in_HSE06_MHz": [2.13, 2.07, 1.94], "axis_of_b_in_HSE06": "0.60 0.60 -0.53"}, {"nucleus": "⁶⁹Ga", "count": 12, "place_Å": "5.44 -5.44 -0.01", "from_the_nearest_atom_with_the_most_spin_Å": 7.7, "neighbours": "4 P at 2.36 to 2.37 Å", "spin_on_each_atom": {"HSE06": -0.002, "DD-PBE0": -0.001, "r²SCAN": -0.001, "PBEsol": -0.001, "PBEsol on the mesh": -0.001}, "spin_in_its_sphere_in_HSE06": {"p": -0.002}, "isotropic_a_MHz": {"HSE06": 0.9, "DD-PBE0": 1.06, "r²SCAN": 1.15, "PBEsol": 1.28, "PBEsol on the mesh": 1.27}, "axial_b_MHz": {"HSE06": -0.32, "DD-PBE0": -0.2, "r²SCAN": -0.21, "PBEsol": -0.11, "PBEsol on the mesh": -0.11}, "principal_values_in_HSE06_MHz": [1.23, 1.2, 0.26], "axis_of_b_in_HSE06": "-0.58 0.58 -0.56"}, {"nucleus": "⁶⁹Ga", "count": 12, "place_Å": "2.72 -2.72 5.45", "from_the_nearest_atom_with_the_most_spin_Å": 6.67, "neighbours": "4 P at 2.36 to 2.37 Å", "spin_on_each_atom": {"HSE06": -0.001, "DD-PBE0": -0.001, "r²SCAN": -0.001, "PBEsol": 0.0, "PBEsol on the mesh": 0.0}, "spin_in_its_sphere_in_HSE06": {"p": -0.001}, "isotropic_a_MHz": {"HSE06": 0.93, "DD-PBE0": 0.97, "r²SCAN": 1.02, "PBEsol": 0.97, "PBEsol on the mesh": 0.95}, "axial_b_MHz": {"HSE06": -0.16, "DD-PBE0": -0.14, "r²SCAN": -0.15, "PBEsol": -0.12, "PBEsol on the mesh": -0.12}, "principal_values_in_HSE06_MHz": [1.14, 1.05, 0.61], "axis_of_b_in_HSE06": "-0.64 0.64 -0.43"}], "agreement_between_methods": {"about": "Each is against HSE06. The overlap is 1 − Σ|s − s′|/Σ(|s| + |s′|) over all atoms, and is 1 where their spins are the same. The counts and the mean are over the shells above that have a principal value of 5 MHz or more in HSE06, and the mean is of the changes' sizes, in the principal value whose axis lies nearest to that of HSE06's largest.", "DD-PBE0": {"overlap_of_the_atoms'_spins": 0.91, "shells_with_the_same_sign_of_a": "4 of 4", "same_strongest_shell": true, "mean_change_in_the_largest_principal_value_percent": 22}, "r²SCAN": {"overlap_of_the_atoms'_spins": 0.91, "shells_with_the_same_sign_of_a": "3 of 4", "same_strongest_shell": true, "mean_change_in_the_largest_principal_value_percent": 39}, "PBEsol": {"overlap_of_the_atoms'_spins": 0.83, "shells_with_the_same_sign_of_a": "3 of 4", "same_strongest_shell": true, "mean_change_in_the_largest_principal_value_percent": 38}}, "host_crystal": {"space_group": "F-43m", "primitive_cell_Å": ["2.7260 -2.7260 0.0000", "-2.7260 0.0000 -2.7260", "2.7260 2.7260 0.0000"], "supercell_matrix": [[-3, -6, -3], [-3, 0, 3], [-3, 0, -3]], "nearest_image_Å": 16.4}, "run_times": ["a rough start in PBEsol or PBEsol+U, an HSE06 relaxation, and the couplings in HSE06 and then in the three other methods, and in PBEsol on a mesh, in VASP (216 atoms): 18,561 s on 32 vCPUs (Intel Xeon)."]}